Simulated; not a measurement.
{"formula": "Zr3Ir2PdIn2Al", "space_group": "Amm2", "property": "electric field gradients and quadrupole couplings", "method": {"name": "r²SCAN", "program": "our DFT code", "known_error": "These runs use's own PAW data, which differ from the ground state's."}, "notes": ["The gradients are for atoms at rest. Vzz is the tensor's principal value of largest size. A coupling is the size of eQVzz/h, for the isotope's tabulated quadrupole moment Q (Stone, IAEA, INDC(NDS)-0833, 2021). A site's number counts its element's sites in the structure's order.", "Spin–orbit coupling is left out, which can move the gradients at and beside Ir and In. In our tests it moved some heavy elements' by next to nothing, and Bi's in Bi₂Se₃ by over half."], "caution": "Some of these results are doubtful; see the notes after them.", "values": {"sites": {"Zr1": {"Vzz_1e21_V_per_m2": 8.74, "asymmetry": 0.03, "isotope": "91Zr", "quadrupole_coupling_size_MHz": 37.2, "highest_NQR_line_MHz": 11.2}, "Zr2": {"Vzz_1e21_V_per_m2": 5.54, "asymmetry": 0.14, "isotope": "91Zr", "quadrupole_coupling_size_MHz": 23.6, "highest_NQR_line_MHz": 7.05}, "Ir": {"Vzz_1e21_V_per_m2": 41.7, "asymmetry": 0.34, "Vzz_axis": "along a", "isotope": "191Ir", "quadrupole_coupling_size_MHz": 822, "highest_NQR_line_MHz": 419}, "Pd": {"Vzz_1e21_V_per_m2": 7.95, "asymmetry": 0.07, "isotope": "105Pd", "quadrupole_coupling_size_MHz": 127, "highest_NQR_line_MHz": 38.0}, "In": {"Vzz_1e21_V_per_m2": 9.01, "asymmetry": 0.4, "isotope": "115In", "quadrupole_coupling_size_MHz": 168, "highest_NQR_line_MHz": 27.7}, "Al": {"Vzz_1e21_V_per_m2": 1.15, "asymmetry": 0.04, "isotope": "27Al", "quadrupole_coupling_size_MHz": 4.08, "highest_NQR_line_MHz": 1.22}}}, "structure": {"cell": {"a": 3.389, "b": 13.134, "c": 7.493}, "sites": [["Zr", "2a", 0, 0, 0], ["Zr", "4d", 0, 0.1967, 0.3828], ["Ir", "4e", 0.5, 0.1614, 0.1013], ["Pd", "2a", 0, 0, 0.567], ["In", "4e", 0.5, 0.1336, 0.7252], ["Al", "2b", 0.5, 0, 0.3191]], "relaxed_in": "r²SCAN", "starting_structure": "a calculated one from the Open Quantum Materials Database"}, "ground_state": {"method": "r²SCAN", "program": "our DFT code", "energy_above_hull_meV_per_atom": 0, "magnetic_order": "none"}, "notes_on_the_results": {"notes": ["By Löwdin's projections in our DFT code, Ir's d orbitals hold 8.02 electrons, and dxy + dx²−y² − (dxz + dyz)/2 − dz² is +0.05, with z along the axis of Vzz. These counts move charge from anions to cations, so they compare only between sites with like neighbours, and to about 0.03 electron. A positive imbalance makes Vzz more positive, but uneven p orbitals, which aren't counted, often outweigh it.", "The gradient at Pd is what is left of large parts that cancel. In our repeats of gradients over 0.3 × 10²¹ V/m² that passed our other checks, our DFT code's and VASP's sizes differed by over a quarter at 3 of 36 sites of Pd.", "The gradient at Ir is less sure than the known error says.", "At Zr1, Zr2, Pd, In and Al, a coarser mesh of k-points may change the gradient by up to a quarter, or by 0.04 × 10²¹ V/m² where it is small."]}, "run_times": {"this_property": ["Our DFT code, r²SCAN single point with electric field gradients (9 atoms, 2,304 k-points): 86 s on 4 vCPUs (AMD EPYC).", "Our DFT code, r²SCAN single point with electric field gradients on a coarser k-mesh as a check (9 atoms, 1,200 k-points): 2.4 min on 4 vCPUs (Intel Xeon).", "Our DFT code, r²SCAN single point (9 atoms, 540 k-points): 47 s on 4 vCPUs (AMD EPYC).", "Together these used 18 vCPU-minutes."]}}